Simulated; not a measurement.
{"formula": "TaP3", "space_group": "Imm2", "property": "orbital make-up of the electronic states", "method": {"name": "r²SCAN, with Löwdin's projections of the states", "program": "our DFT code", "known_error": "In our tests on 61 crystals, our DFT code and VASP agreed within 0.05 eV on a centre and 1 point on a share nine times in ten, but another choice of orbitals often changes a share by 10 to 60% of itself, and typically moves a centre by 0.1 eV, or by 0.3 for an early metal's d and 0.7 for a metal's p."}, "notes": ["Our DFT code projects the states on free atoms' orbitals, made orthogonal by Löwdin's method, and our own script averages over energy, so counts and shares are approximate.", "A shell's centre is the mean energy of the middle 80% of its filled states, over all its element's atoms, and its marks are the means around their 10% and 90% points. Its count includes its share of the bonds, so a formally empty shell has one too.", "Energies are from the Fermi level, and states are counted down to −17 eV. A shell may have gaps between its marks, so its centre is a mean and needn't be a level. Weight in a distant band can pull a mark far out, and the centre too.", "Densities of states are of both spins, and are converged to about 5%, except beside narrow peaks and in dips. Those at the Fermi level are averaged over about 0.1 eV, so beside a steep edge they take in its tail.", "The rest of the states lies in shells that aren't named, such as most elements' outer s, or in no orbital, as between the atoms. Most metals' empty p shells aren't projected on, so their neighbours' counts and shares take in part of that weight.", "These states are calculated without spin–orbit coupling, which would split Ta 5d."], "values": {"filled_shells": {"Ta 5d": {"electrons_per_atom": 4.1, "centre_eV": -3.33, "lower_mark_eV": -8.7, "upper_mark_eV": -0.9}, "P 3p": {"electrons_per_atom": 3.4, "centre_eV": -4.3, "lower_mark_eV": -9.6, "upper_mark_eV": -1.6}}, "states_at_the_fermi_level_per_eV_per_atom": 0.091, "mean_states_per_eV_per_atom_in_ranges_from_the_fermi_level": {"−1.5 to 0 eV": 0.32, "−0.3 to 0 eV": 0.12, "0 to 0.3 eV": 0.11, "0 to 1.5 eV": 0.28}, "shares_at_the_fermi_level_percent": {"Ta 5d": 55, "P 3p": 34, "the rest": 11}, "states_at_the_fermi_level_per_eV_per_atom_of_its_element": {"Ta 5d": 0.2, "P 3p": 0.041}}, "structure": {"cell": {"a": 3.352, "b": 7.774, "c": 4.908}, "sites": [["Ta", "2a", 0, 0, 0], ["P", "2b", 0, 0.5, 0.1139], ["P", "4d", 0, 0.315, 0.789]], "relaxed_in": "r²SCAN", "starting_structure": "a calculated one from the Alexandria database"}, "ground_state": {"method": "r²SCAN", "program": "our DFT code", "energy_above_hull_meV_per_atom": 55, "magnetic_order": "none"}, "notes_on_the_results": {"notes": ["Within 1.5 eV of the Fermi level the density of states, per eV and atom and averaged over about 0.1 eV, is highest (0.66) at −1.35 eV. Within 1.5 eV of the Fermi level it is lowest (0.082) at −0.05 eV."]}, "run_times": {"this_property": ["Our DFT code, r²SCAN single point with density of states (4 atoms, 13×13×13 k-mesh, 24×24×24 k-mesh for the density of states): 28 s on 16 vCPUs (AMD EPYC)."]}}